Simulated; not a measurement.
{"formula": "Mn4Co3Pt", "space_group": "Pmmm", "property": "Bader charges", "method": {"name": "r²SCAN, with Bader's analysis of the density", "program": "our DFT code", "known_error": "In our tests on over 100 crystals, our DFT code's and VASP's mean charges of an element differed by 0.01 e in the median, and by about 0.3 e at most, in perchlorates, where our DFT code's match a calculation with all the electrons."}, "notes": ["Sites are numbered by element in the order of the structure's list, and are given only where an element's atoms differ by 0.05 e or more.", "A Bader charge is not an oxidation state: in a salt it's usually smaller, and in an alloy it also counts how the atoms share the space.", "Our own script averages the atoms' charges, and gives any maximum of the density on a bond between two like atoms of a non-metal or metalloid to those atoms.", "Electrons between the atoms, as in an electride, count as an atom's unless the density has a maximum there.", "The values leave out spin–orbit coupling.", "The remaining notes are on the crystal's structure and ground state.", "r²SCAN puts the magnetic metals Cr, Fe and Co too low in energy beside many of their compounds, so one that has been made can seem unstable, most of all where that element is among its competing phases.", "r²SCAN can give a metal moments that are too large, or that the real one lacks, and can choose the wrong order.", "r²SCAN's large moments on Mn made several metals' volumes over 5% too large in our tests."], "values": {"mean_charges_e": {"Mn": 0.61, "Co": -0.4, "Pt": -1.24}, "charges_of_unlike_sites_e": {"Mn1": 0.5, "Mn2": 0.76, "Mn3": 0.59, "Co1": -0.53, "Co2": -0.34}, "mean_basin_volumes_Å3": {"Mn": 10.5, "Co": 12.9, "Pt": 18.8}}, "structure": {"cell": {"a": 2.916, "b": 4.15, "c": 8.231}, "sites": [["Mn", "1a", 0, 0, 0], ["Mn", "1c", 0, 0, 0.5], ["Mn", "2r", 0, 0.5, 0.2345], ["Co", "1f", 0.5, 0.5, 0], ["Co", "2s", 0.5, 0, 0.2473], ["Pt", "1h", 0.5, 0.5, 0.5]], "relaxed_in": "r²SCAN", "starting_structure": "a calculated one from the Alexandria database"}, "ground_state": {"method": "r²SCAN", "program": "our DFT code", "energy_above_hull_meV_per_atom": 85, "magnetic_order": "ferromagnetic"}, "run_times": {"this_property": ["Our DFT code, r²SCAN single point with Bader charges (8 atoms, 864 k-points, spin-polarised): 25 s on 16 vCPUs (AMD EPYC)."]}}